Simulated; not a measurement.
{"formula": "Ca2Au3Ga2", "space_group": "C2/m", "property": "orbital make-up of the electronic states", "method": {"name": "r²SCAN, with Löwdin's projections of the states", "program": "our DFT code", "known_error": "In our tests on 61 crystals, our DFT code and VASP agreed within 0.05 eV on a centre and 1 point on a share nine times in ten, but another choice of orbitals often changes a share by 10 to 60% of itself, and typically moves a centre by 0.1 eV, or by 0.3 for an early metal's d and 0.7 for a metal's p."}, "notes": ["Our DFT code projects the states on free atoms' orbitals, made orthogonal by Löwdin's method, and our own script averages over energy, so counts and shares are approximate.", "A shell's centre is the mean energy of the middle 80% of its filled states, over all its element's atoms, and its marks are the means around their 10% and 90% points. Its count includes its share of the bonds, so a formally empty shell has one too.", "Energies are from the Fermi level, and states are counted down to −12 eV, or −17 for Ga 4s and Ga 4p. A shell may have gaps between its marks, so its centre is a mean and needn't be a level. Weight in a distant band can pull a mark far out, and the centre too.", "Densities of states are of both spins, and are converged to about 5%, except beside narrow peaks and in dips. Those at the Fermi level are averaged over about 0.1 eV, so beside a steep edge they take in its tail.", "The rest of the states lies in shells that aren't named, such as most elements' outer s, or in no orbital, as between the atoms. Most metals' empty p shells aren't projected on, so their neighbours' counts and shares take in part of that weight.", "The empty d shell of Ca is projected on for the shares, and not for the counts.", "The d shell of Ca is wide enough to take in part of the neighbours' states, so its weight at the Fermi level can be too high.", "These states are calculated without spin–orbit coupling, which would split Au 5d."], "structure": {"cell": {"a": 10.923, "b": 4.091, "c": 7.25, "beta": 115.61}, "sites": [["Ca", "4i", 0.3709, 0, 0.2343], ["Au", "2a", 0, 0, 0], ["Au", "4i", 0.1162, 0, 0.4378], ["Ga", "4i", 0.3452, 0, 0.7727]], "relaxed_in": "r²SCAN", "starting_structure": "a calculated one from the Alexandria database"}, "values": {"filled_shells": {"Au 5d": {"electrons_per_atom": 9.7, "centre_eV": -4.95, "lower_mark_eV": -6.1, "upper_mark_eV": -3.7}, "Ga 4s": {"electrons_per_atom": 1.5, "centre_eV": -6.34, "lower_mark_eV": -9.0, "upper_mark_eV": -1.7}, "Ga 4p": {"electrons_per_atom": 2.8, "centre_eV": -2.86, "lower_mark_eV": -6.4, "upper_mark_eV": -0.4}}, "states_at_the_fermi_level_per_eV_per_atom": 0.45, "mean_states_per_eV_per_atom_in_ranges_from_the_fermi_level": {"−1.5 to 0 eV": 0.36, "−0.3 to 0 eV": 0.4, "0 to 0.3 eV": 0.49, "0 to 1.5 eV": 0.4}, "shares_at_the_fermi_level_percent": {"Ga 4p": 43, "Ca 3d": 28, "Au 5d": 9, "Ga 4s": 3, "the rest": 17}, "states_at_the_fermi_level_per_eV_per_atom_of_its_element": {"Ca 3d": 0.43, "Au 5d": 0.097, "Ga 4s": 0.045, "Ga 4p": 0.68}}, "ground_state": {"method": "r²SCAN", "program": "our DFT code", "energy_above_hull_meV_per_atom": 89, "magnetic_order": "none"}, "notes_on_the_results": {"notes": ["Within 1.5 eV of the Fermi level the density of states, per eV and atom and averaged over about 0.1 eV, is highest (0.50) at +0.15 eV. Within 1.5 eV of the Fermi level it is lowest (0.28) at −1.35 eV.", "The remaining notes are on the crystal's structure and ground state.", "Another structure of this formula, one from Alexandria in space group Cmcm, lies 72 meV per atom below the crystal."]}, "run_times": {"this_property": ["Our DFT code, r²SCAN single point with density of states, 2 runs (7 atoms, 9×9×9 k-mesh, 17×17×17 k-mesh for the density of states): 50 to 68 s each on 16 vCPUs (Intel Xeon).", "Of these, the runs added for the analysis of the shells (methods run: r²SCAN) used 13 vCPU-minutes.", "Of these, the runs added for the analysis of the Fermi level (methods run: r²SCAN) used 18 vCPU-minutes.", "A calculation may also rest on runs that weren't added for it."]}}